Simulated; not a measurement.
{"material": "amorphous SiO₂/largely crystalline HfO₂ with an oxide layer of 50% Ba and 50% Pa", "family": "dipole layers between amorphous silica and largely crystalline hafnia", "design": {"dopant": "Ba", "codopant": "Pa", "share": 50}, "added_cations_1e14_per_cm2": {"Ba": 3.63, "Pa": 3.63}, "method": "Learned potentials made this structure. NEP89 quenched the two films, and PET-MAD relaxed them, and then, with every mass set to 25 u, melted the middle of the stack at 5000 K, held it at 3200 K for 4.5 ps, cooled it to 1400 K in 9 ps and then to 100 K, and relaxed it. r²SCAN at 500 eV (PAW, Γ point, dipole correction) then relaxed it for up to 12 steps, towards 0.12 eV/Å. Atoms tagged 0 stayed where the potentials put them, and those tagged 2 moved as one body. The undoped stacks' and crystalline oxides' values were calculated beforehand in the DFT code, with the same PAW files. A threshold shift is the vacuum step of a blank, which is the same stack with a layer of HfO₂, less this stack's.", "check_against_measurements": "This method missed its check: for six elements, differences between mean shifts were 0.32 V off, where 0.25 was allowed and predicting no change gives 0.44. That supports a large change's direction, and not its size. The other quantities are unchecked. No measured shift was compared for Ba. No measured shift was compared for Pa.", "limits": "There is no silicon channel, gate metal or fixed charge, and the layer was put at the interface by hand. The potentials have no explicit long-range electrostatics. PET-MAD's energies favour large dipoles more than r²SCAN's do, so it probably exaggerates differences between layers. The slab's free faces can set its gap. The melt's height is fixed by an assumed volume for each oxide, which the added thickness mostly repeats.", "note": "This is one small glass. Its step scatters from glass to glass by 0.6 to 1.2 V, depending on the layer, so only the mean of many is a prediction. A state's shares are as the DFT code divides it among the atoms, and another division would give other shares.", "zero_of_the_shifts": "The blank only adds HfO₂ to HfO₂, which should shift nothing, yet its vacuum step lies 0.26 ± 0.05 V from that of the stack with no layer, for an unknown cause. So the zero of these shifts is unsure by about that much, and those from the blank were mostly more negative than the measured ones.", "threshold_shift_of_all_cells_V": {"mean": -0.665, "standard_error": 0.073, "cells": 128, "mean_from_the_stack_with_no_layer": -0.401}, "r2SCAN": {"vacuum_step_hafnia_less_silica_eV": -1.129, "slab_gap_eV": 2.829, "highest_filled_state_shares": {"O": 0.84, "Si": 0.0, "Hf": 0.01, "Pa": 0.12, "Ba": 0.03}, "lowest_empty_state_shares": {"O": 0.12, "Si": 0.0, "Hf": 0.01, "Pa": 0.87, "Ba": 0.0}, "threshold_shift_V": -0.254, "largest_force_left_eV_per_angstrom": 0.071, "dopants": {"Ba": {"effective_coordination_number": 5.18, "oxygen_bond_angstrom": 2.654, "share_of_its_oxygens_on_Si": 0.53, "share_of_its_oxygens_on_Hf": 0.32}, "Pa": {"effective_coordination_number": 4.99, "oxygen_bond_angstrom": 2.152, "share_of_its_oxygens_on_Si": 0.17, "share_of_its_oxygens_on_Hf": 0.56}}, "Si_O_Si_bridges": 44, "oxygens_on_one_Si": 8, "O_O_bonds": 0}, "structure_from_the_learned_potentials": {"cell_angstrom": [10.5, 10.5, 30.0], "elements": "O O O O O O O O Si O Si O O O Si O Si O O Si O Si O O Si Si Si O O O Si O O O Si O Si O O O Si O O O O O O O O Si Si Si Si O Si O O O O Si O O Si O Si O Si O O O Si Si Hf O O Hf Hf O O O O Hf O O O O O Hf O Hf O O O O Hf O O Hf O Hf O Hf O O O O O O Hf O O O O Hf Hf Hf O Hf O O Hf O O O Hf O Hf O O O Hf Hf O O Hf O Hf O O O Hf O Hf O Pa O O Pa O O Ba O Pa Ba O O O Pa Ba O O O O O Ba O", "tags": "0010101011011011001010000001111001010101011010001010001011110011101010112121222212122121111211212112121222112222121121221121221221221121111212111111111111111111111111", "positions_angstrom": [[5.346, 7.885, 5.595], [6.791, 5.822, 5.996], [7.434, 1.763, 10.421], [0.037, 2.566, 6.811], [6.881, 6.344, 12.044], [3.437, 4.273, 8.23], [5.357, 4.162, 11.968], [1.665, 0.792, 5.843], [3.718, 8.791, 11.379], [9.503, 2.862, 14.11], [1.586, 2.216, 6.605], [7.234, 4.848, 9.963], [10.283, 6.994, 11.858], [2.336, 8.826, 7.341], [8.277, 1.159, 9.311], [1.62, 3.472, 9.911], [7.77, 0.373, 6.444], [4.191, 5.452, 5.972], [0.09, 3.914, 12.057], [1.474, 7.513, 7.818], [2.88, 2.252, 15.21], [8.383, 5.905, 6.265], [7.542, 0.557, 8.039], [5.347, 9.317, 7.792], [9.937, 8.491, 6.055], [5.214, 8.133, 8.906], [2.143, 9.734, 5.98], [10.168, 1.14, 16.299], [7.473, 8.89, 12.374], [3.927, 8.422, 9.81], [10.125, 6.77, 13.434], [5.153, 6.782, 7.991], [8.458, 3.424, 8.13], [1.76, 0.484, 10.291], [2.932, 2.97, 9.045], [3.934, 10.403, 11.6], [5.375, 6.476, 6.394], [7.877, 3.839, 12.28], [8.534, 5.994, 7.89], [2.297, 8.2, 11.809], [9.028, 3.075, 6.632], [3.775, 0.922, 20.425], [9.928, 4.912, 9.762], [8.937, 9.77, 6.145], [1.691, 5.747, 11.17], [9.098, 7.178, 5.518], [3.725, 9.862, 5.539], [1.899, 6.135, 7.038], [9.773, 0.665, 9.454], [8.52, 4.809, 9.001], [6.48, 7.851, 11.63], [2.922, 4.879, 6.799], [5.168, 9.394, 6.163], [10.449, 7.977, 7.51], [8.141, 9.009, 13.911], [0.84, 8.941, 5.276], [6.445, 8.077, 10.002], [2.428, 1.885, 12.519], [9.493, 8.11, 14.051], [0.258, 10.484, 10.627], [6.382, 10.398, 5.73], [2.355, 1.893, 7.991], [1.07, 7.496, 10.916], [3.79, 2.154, 10.167], [9.289, 4.038, 13.043], [8.192, 1.866, 5.936], [2.91, 1.155, 11.199], [2.261, 3.598, 6.007], [1.548, 7.212, 9.359], [8.988, 4.465, 5.781], [0.716, 4.564, 10.682], [6.747, 4.782, 11.537], [3.963, 2.458, 24.299], [6.788, 9.357, 18.975], [2.674, 4.212, 24.669], [5.607, 7.512, 19.233], [1.298, 4.21, 23.199], [0.176, 9.461, 22.902], [7.955, 5.954, 22.708], [7.95, 9.456, 22.708], [9.894, 5.973, 17.318], [3.96, 9.458, 24.299], [9.555, 9.457, 17.941], [5.429, 5.96, 22.901], [5.114, 7.709, 24.72], [4.537, 6.015, 20.205], [2.702, 9.459, 22.716], [8.103, 6.002, 20.653], [9.133, 5.5, 13.722], [1.247, 5.908, 16.105], [9.085, 0.684, 20.058], [7.92, 7.707, 24.66], [4.982, 3.734, 17.006], [6.127, 2.396, 19.231], [1.297, 7.712, 23.201], [1.38, 0.716, 21.086], [2.669, 0.709, 24.67], [2.6, 9.616, 20.609], [9.252, 7.838, 20.277], [3.966, 5.958, 24.297], [6.717, 0.623, 21.035], [6.549, 4.21, 23.194], [3.492, 3.699, 19.215], [10.36, 7.711, 24.724], [5.116, 4.209, 24.721], [2.672, 7.712, 24.672], [5.279, 0.687, 14.715], [9.755, 5.122, 20.187], [9.208, 9.458, 24.292], [2.705, 5.962, 22.715], [0.178, 2.461, 22.903], [5.424, 9.461, 22.904], [1.723, 4.242, 21.19], [9.21, 2.46, 24.292], [5.368, 4.472, 18.735], [2.989, 3.305, 16.851], [5.112, 0.71, 24.723], [2.41, 2.471, 20.505], [7.918, 0.712, 24.657], [10.358, 0.71, 24.721], [5.339, 0.427, 19.328], [3.012, 5.107, 15.737], [7.921, 4.212, 24.669], [6.763, 7.706, 21.058], [6.541, 0.711, 23.191], [7.952, 2.468, 22.708], [8.098, 9.494, 20.522], [0.181, 5.962, 22.908], [10.363, 4.208, 24.722], [0.791, 2.702, 19.334], [1.295, 0.71, 23.199], [9.21, 5.958, 24.294], [7.041, 5.907, 19.003], [4.936, 0.474, 17.454], [6.544, 7.71, 23.19], [4.283, 8.998, 19.703], [2.601, 5.888, 20.515], [8.729, 2.96, 18.632], [1.325, 7.758, 16.811], [2.704, 2.457, 22.717], [7.783, 2.389, 20.358], [5.426, 2.461, 22.903], [10.214, 4.266, 18.476], [7.021, 4.207, 21.029], [0.184, 7.716, 18.517], [1.461, 9.527, 18.983], [1.577, 10.196, 14.479], [3.574, 0.133, 15.652], [1.77, 7.711, 20.997], [0.982, 6.292, 14.188], [6.254, 1.506, 12.547], [0.194, 8.912, 10.49], [0.228, 1.067, 14.108], [5.365, 6.722, 15.292], [3.924, 8.723, 15.734], [2.229, 1.367, 17.61], [1.553, 5.94, 18.831], [0.267, 0.807, 18.258], [7.375, 0.306, 16.424], [10.319, 0.594, 12.051], [4.992, 6.409, 17.744], [4.954, 8.096, 12.206], [8.584, 0.066, 14.106], [1.018, 3.971, 16.896], [2.978, 4.31, 13.076], [7.091, 8.59, 15.034]]}, "structure_after_r2SCAN": {"cell_angstrom": [10.5, 10.5, 30.0], "elements": "O O O O O O O O Si O Si O O O Si O Si O O Si O Si O O Si Si Si O O O Si O O O Si O Si O O O Si O O O O O O O O Si Si Si Si O Si O O O O Si O O Si O Si O Si O O O Si Si Hf O O Hf Hf O O O O Hf O O O O O Hf O Hf O O O O Hf O O Hf O Hf O Hf O O O O O O Hf O O O O Hf Hf Hf O Hf O O Hf O O O Hf O Hf O O O Hf Hf O O Hf O Hf O O O Hf O Hf O Pa O O Pa O O Ba O Pa Ba O O O Pa Ba O O O O O Ba O", "tags": "0010101011011011001010000001111001010101011010001010001011110011101010112121222212122121111211212112121222112222121121221121221221221121111212111111111111111111111111", "positions_angstrom": [[5.346, 7.885, 5.595], [6.791, 5.822, 5.996], [7.502, 1.559, 10.535], [0.037, 2.566, 6.811], [6.978, 6.444, 12.008], [3.437, 4.273, 8.23], [5.333, 4.343, 11.907], [1.665, 0.792, 5.843], [3.744, 8.802, 11.384], [9.382, 2.846, 14.08], [1.586, 2.216, 6.605], [7.208, 4.886, 9.924], [10.308, 6.992, 11.86], [2.336, 8.826, 7.341], [8.29, 0.998, 9.364], [1.605, 3.449, 9.899], [7.77, 0.373, 6.444], [4.191, 5.452, 5.972], [0.081, 3.858, 12.069], [1.474, 7.513, 7.818], [3.42, 2.792, 15.263], [8.383, 5.905, 6.265], [7.542, 0.557, 8.039], [5.347, 9.317, 7.792], [9.937, 8.491, 6.055], [5.214, 8.133, 8.906], [2.143, 9.734, 5.98], [10.348, 1.467, 16.31], [7.535, 8.976, 12.389], [3.934, 8.428, 9.817], [10.146, 6.773, 13.432], [5.153, 6.782, 7.991], [8.458, 3.424, 8.13], [1.783, 0.521, 10.27], [2.932, 2.97, 9.045], [3.898, 10.421, 11.614], [5.375, 6.476, 6.394], [7.853, 3.917, 12.227], [8.534, 5.994, 7.89], [2.361, 8.132, 11.835], [9.028, 3.075, 6.632], [4.053, 1.524, 20.436], [9.91, 4.899, 9.798], [8.937, 9.77, 6.145], [1.68, 5.71, 11.18], [9.098, 7.178, 5.518], [3.725, 9.862, 5.539], [1.899, 6.135, 7.038], [9.804, 0.554, 9.424], [8.52, 4.809, 9.001], [6.544, 7.948, 11.621], [2.922, 4.879, 6.799], [5.168, 9.394, 6.163], [10.449, 7.977, 7.51], [8.227, 9.091, 13.913], [0.84, 8.941, 5.276], [6.465, 8.15, 9.99], [2.473, 1.986, 12.515], [9.492, 8.085, 14.064], [0.31, 10.448, 10.611], [6.382, 10.398, 5.73], [2.355, 1.893, 7.991], [1.122, 7.444, 10.92], [3.808, 2.167, 10.166], [9.254, 4.034, 13.021], [8.192, 1.866, 5.936], [2.904, 1.196, 11.206], [2.261, 3.598, 6.007], [1.582, 7.172, 9.353], [8.988, 4.465, 5.781], [0.706, 4.522, 10.695], [6.755, 4.904, 11.498], [4.303, 3.071, 24.36], [7.055, 9.964, 19.004], [3.014, 4.824, 24.73], [5.875, 8.116, 19.316], [1.638, 4.823, 23.26], [0.516, 10.073, 22.963], [8.295, 6.566, 22.769], [8.29, 10.068, 22.768], [10.174, 6.51, 17.432], [4.3, 10.071, 24.36], [9.771, 9.992, 18.164], [5.769, 6.572, 22.962], [5.454, 8.321, 24.781], [4.834, 6.6, 20.315], [3.042, 10.071, 22.777], [8.394, 6.622, 20.717], [9.197, 5.484, 13.726], [1.423, 6.4, 16.157], [9.412, 1.298, 20.142], [8.26, 8.32, 24.721], [5.263, 4.4, 17.061], [6.442, 3.014, 19.305], [1.637, 8.324, 23.261], [1.695, 1.319, 21.163], [3.009, 1.321, 24.731], [2.875, 10.221, 20.65], [9.556, 8.422, 20.372], [4.306, 6.571, 24.358], [7.037, 1.221, 21.083], [6.889, 4.823, 23.255], [3.78, 4.263, 19.257], [10.7, 8.324, 24.785], [5.456, 4.822, 24.782], [3.012, 8.324, 24.733], [5.518, 0.914, 14.737], [10.072, 5.784, 20.247], [9.548, 10.071, 24.352], [3.046, 6.575, 22.776], [0.518, 3.073, 22.964], [5.764, 10.073, 22.965], [2.014, 4.849, 21.241], [9.55, 3.072, 24.353], [5.647, 5.082, 18.815], [3.304, 3.848, 16.899], [5.452, 1.322, 24.784], [2.71, 3.071, 20.585], [8.258, 1.324, 24.717], [10.699, 1.322, 24.781], [5.643, 1.05, 19.376], [3.198, 5.606, 15.754], [8.261, 4.824, 24.73], [7.068, 8.326, 21.11], [6.882, 1.323, 23.252], [8.292, 3.08, 22.769], [8.417, 10.095, 20.519], [0.521, 6.574, 22.968], [10.703, 4.821, 24.783], [1.122, 3.228, 19.384], [1.635, 1.323, 23.259], [9.55, 6.57, 24.355], [7.31, 6.508, 19.077], [5.196, 1.167, 17.515], [6.884, 8.323, 23.251], [4.567, 9.615, 19.766], [2.898, 6.492, 20.582], [9.092, 3.514, 18.72], [1.484, 8.278, 16.822], [3.044, 3.069, 22.778], [8.089, 2.991, 20.43], [5.766, 3.073, 22.964], [10.555, 4.838, 18.602], [7.345, 4.809, 21.106], [0.475, 8.276, 18.606], [1.691, 10.132, 19.026], [1.783, 10.6, 14.637], [3.801, 0.626, 15.807], [2.065, 8.313, 21.03], [1.018, 6.421, 14.223], [6.011, 1.754, 12.481], [0.292, 8.878, 10.49], [0.276, 1.176, 14.056], [5.395, 7.093, 15.414], [4.187, 9.25, 16.048], [2.433, 1.888, 17.548], [1.861, 6.512, 18.882], [0.473, 1.39, 18.277], [7.564, 0.573, 16.376], [10.4, 0.554, 12.038], [5.209, 6.992, 17.874], [5.014, 8.159, 12.202], [8.847, 0.08, 14.137], [1.298, 4.484, 16.982], [3.047, 4.507, 13.158], [7.192, 8.813, 15.079]]}, "run_times": ["melt and quench of 2 cells with the learned potential PET-MAD, 64 runs (166 atoms): 2,533 to 7,048 s each on 4 vCPUs (AMD EPYC, Intel Xeon).", "r²SCAN relaxation, 128 runs (166 atoms): 292 to 1,799 s each on 16 vCPUs (AMD EPYC, Intel Xeon).", "HSE06 single point, 4 runs (166 atoms): 450 to 884 s each on 16 vCPUs (AMD EPYC, Intel Xeon)."]}